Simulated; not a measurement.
{"formula": "Hg3BeTe4", "space_group": "P-43m", "property": "refractive index and optical absorption", "method": {"name": "r²SCAN with spin–orbit coupling, by independent particles, with the shift that would give HSE06's gap without the coupling, and without excitons, local fields or phonons", "program": "dft", "known_error": "In our tests it missed 15 measured gaps of compounds of Tl, Pb or Bi by 0.4 eV on average, mostly too low, and eight refractive indices were 4% too high."}, "notes": ["Each transition is smeared by 0.1 eV, which limits how well an onset is placed.", "The remaining notes are on the crystal's structure and ground state.", "The ground state's two gaps alone don't show whether spin–orbit coupling has inverted the bands.", "Without spin–orbit coupling, a narrow gap in r²SCAN+rVV10 of a compound of Sb, Te, Hg or Tl can be too wide as well as too narrow.", "With spin–orbit coupling a gap in r²SCAN+rVV10 is usually too narrow, unless the bands are inverted, so it needn't be nearer the real one than the gap without."], "caution": "Some of these results are doubtful; see the notes after them.", "values": {"refractive_index_at_long_wavelengths": 3.29, "electronic_permittivity": 10.8, "refractive_index_at_589_nm": 4.04, "abbe_number": null, "onset_of_direct_absorption_at_1_per_μm_eV": 0.76, "onset_above_band_gap_eV": 0.08, "onset_of_direct_absorption_at_10_per_μm_eV": 1.93, "direct_absorption_at_589_nm_per_μm": 17, "efficiency_of_an_ideal_solar_cell_0.5_μm_thick_by_direct_absorption_percent": 21.0}, "structure": {"cell": {"a": 6.295}, "sites": [["Hg", "3c", 0, 0.5, 0.5], ["Be", "1a", 0, 0, 0], ["Te", "4e", 0.227, 0.227, 0.227]], "relaxed_in": "r²SCAN+rVV10", "starting_structure": "a calculated one, made by putting other elements into a structure from the Materials Project or the Crystallography Open Database and relaxing it with the learned potential PET-OMat"}, "ground_state": {"method": "r²SCAN+rVV10", "program": "dft", "energy_above_hull_meV_per_atom": 28, "magnetic_order": "none"}, "notes_on_the_results": {"notes": ["Every transition is moved up by 0.39 eV, which without the coupling would make the least direct gap 0.93 eV, as in HSE06. The coupling narrows r²SCAN's least direct gap by 0.25 eV, to 0.29 eV, which the shift makes 0.68 eV. It narrows r²SCAN's band gap by 0.25 eV, and the same change turns the 0.93 eV in HSE06 into 0.68 eV.", "Up to 8 eV, the mean ε₂, smoothed, has peaks of 11 at 2.6 eV, 12 at 4.3 eV and 8.9 at 5.2 eV.", "Light of 589 nm lies above the direct gap, so the index there is the real part of a complex one, which we haven't tested and which can change fast with the wavelength. The index doesn't rise from 656 nm to 486, where it is 3.86 and 3.52, so it has no Abbe number.", "Sunlight (AM1.5G) offers 61.1 mA/cm² above the band gap of 0.68 eV, of which a film 500 nm thick on a mirror, with no reflection at its front, absorbs 56.6. With only the radiative loss of a perfect absorber with that gap, a film's efficiency would be 21.0%. That is as uncertain as the absorption near the edge.", "Without the coupling, by the same functional and shift, absorption would reach 1 per μm at 0.98 eV, which is 0.05 eV above its band gap of 0.93 eV; at 589 nm the absorption would be 12 per μm and the index 4.01; a film's efficiency would be 28.7%.", "The shift exceeds the unshifted direct gap with the coupling, so the strength of the absorption near the edge is uncertain.", "The onsets share the error of HSE06's gap. In our tests on 27 semiconductors to which it gave under 1 eV, HSE06 missed the measured gap by 0.2 eV on average."]}, "run_times": {"this_property": ["r²SCAN single point, 2 runs (8 atoms): 8 s (54 k-points) and 9 s (256 k-points) on 4 vCPUs (AMD EPYC).", "r²SCAN single point with band energies, 2 runs (8 atoms, 5×5×5 k-mesh): 8 s (bands at 2 k-points) and 12 s (bands at 36 k-points) on 4 vCPUs (AMD EPYC).", "HSE06 single point with band energies (8 atoms, 54 k-points, bands at 1 k-point): 21 s on 16 vCPUs (AMD EPYC).", "r²SCAN+SOC single point with band energies (8 atoms, 54 k-points, with a search for the band edges over many further k-points): 9 s on 16 vCPUs (AMD EPYC).", "r²SCAN+SOC single point with independent-particle optics (8 atoms, 108 k-points, 13,500-point k-mesh for the optics, 88 empty bands): 38 min on 16 vCPUs (AMD EPYC).", "r²SCAN single point with independent-particle optics (8 atoms, 108 k-points, 13,500-point k-mesh for the optics, 44 empty bands): 2.6 min on 16 vCPUs (AMD EPYC).", "r²SCAN single point with independent-particle optics (8 atoms, 128 k-points, 44 empty bands): 4.0 min on 4 vCPUs (Intel Xeon).", "Together these used 11 vCPU-hours."]}}